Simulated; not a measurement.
{"material": "amorphous SiO₂/largely crystalline HfO₂ with an oxide layer of 50% Ho and 50% Lu", "family": "dipole layers between amorphous silica and largely crystalline hafnia", "design": {"dopant": "Lu", "codopant": "Ho", "share": 50}, "added_cations_1e14_per_cm2": {"Ho": 3.63, "Lu": 3.63}, "method": "Learned potentials made this structure. NEP89 quenched the two films, and PET-MAD relaxed them, and then, with every mass set to 25 u, melted the middle of the stack at 5000 K, held it at 3200 K for 4.5 ps, cooled it to 1400 K in 9 ps and then to 100 K, and relaxed it. r²SCAN in our DFT code at 500 eV (PAW, Γ point, dipole correction) then relaxed it for up to 12 steps, towards 0.12 eV/Å. Atoms tagged 0 stayed where the potentials put them, and those tagged 2 moved as one body. The undoped stacks' and crystalline oxides' values were calculated beforehand in our DFT code, with the same PAW files. A threshold shift is the vacuum step of a blank, which is the same stack with a layer of HfO₂, less this stack's. The learned potential is poor for open 4f shells, so it melted Y in place of Ho, and only the DFT relaxation tells the two apart. There Ho is trivalent, with its 4f electrons held in the core, so their levels are left out of the gap.", "check_against_measurements": "This method missed its check: for six elements, differences between mean shifts were 0.32 V off, where 0.25 was allowed and predicting no change gives 0.44. That supports a large change's direction, and not its size. The other quantities are unchecked. No measured shift was compared for Ho. No measured shift was compared for Lu.", "limits": "There is no silicon channel, gate metal or fixed charge, and the layer was put at the interface by hand. The potentials have no explicit long-range electrostatics. PET-MAD's energies favour large dipoles more than r²SCAN's do, so it probably exaggerates differences between layers. The slab's free faces can set its gap. The melt's height is fixed by an assumed volume for each oxide, which the added thickness mostly repeats.", "note": "This is one small glass. Its step scatters from glass to glass by 0.6 to 1.2 V, depending on the layer, so only the mean of many is a prediction. A state's shares are as our DFT code divides it among the atoms, and another division would give other shares.", "caution": "Some of these results are doubtful; see the notes after them.", "zero_of_the_shifts": "The blank only adds HfO₂ to HfO₂, which should shift nothing, yet its vacuum step lies 0.26 ± 0.05 V from that of the stack with no layer, for an unknown cause. So the zero of these shifts is unsure by about that much, and those from the blank were mostly more negative than the measured ones. This layer's mean shift is negative from the blank and positive from the stack with no layer, so the calculation doesn't show which way it moves a threshold.", "threshold_shift_of_all_cells_V": {"mean": -0.219, "standard_error": 0.072, "cells": 128, "mean_from_the_stack_with_no_layer": 0.046}, "r2SCAN": {"vacuum_step_hafnia_less_silica_eV": -1.423, "slab_gap_eV": 3.957, "highest_filled_state_shares": {"O": 0.88, "Si": 0.0, "Hf": 0.02, "Ho": 0.01, "Lu": 0.09}, "lowest_empty_state_shares": {"O": 0.39, "Si": 0.0, "Hf": 0.61, "Ho": 0.0, "Lu": 0.0}, "threshold_shift_V": 0.072, "largest_force_left_eV_per_angstrom": 0.072, "dopants": {"Ho": {"effective_coordination_number": 5.07, "oxygen_bond_angstrom": 2.236, "share_of_its_oxygens_on_Si": 0.38, "share_of_its_oxygens_on_Hf": 0.62}, "Lu": {"effective_coordination_number": 5.24, "oxygen_bond_angstrom": 2.192, "share_of_its_oxygens_on_Si": 0.35, "share_of_its_oxygens_on_Hf": 0.53}}, "Si_O_Si_bridges": 43, "oxygens_on_one_Si": 10, "O_O_bonds": 0}, "structure_from_the_learned_potentials": {"cell_angstrom": [10.5, 10.5, 29.0], "elements": "O O O O Si O O Si O Si O Si O O O O O Si Si O O Si Si Si O Si O O O Si O O O Si Si O O O Si O Si O O Si O Si O O Si O O O O O Si O O O O O O Si O Si Si O O O Si O O Si O O Hf O O O O O Hf O Hf Hf O O O Hf Hf O Hf Hf O O Hf Hf O O O O O O O O O Hf O O Hf Hf O O O O O O O Hf O O O Hf Hf Hf O Hf Hf O O O Hf O O O Hf O O O Hf O Hf O Hf O O O O Ho O O O O Lu Ho O Lu Lu Ho Lu Ho O O O O", "tags": "11101010110011101010101001111111010100000111000000000001100111001111000111221212221211212222211111112212122121221211212111211122221221122111212211111111111111111111", "positions_angstrom": [[10.04, 8.042, 14.451], [8.188, 8.1, 9.957], [9.614, 0.638, 11.637], [5.884, 2.443, 5.524], [0.466, 0.478, 10.742], [0.564, 1.267, 5.439], [7.026, 0.653, 12.003], [8.22, 1.629, 8.324], [8.616, 5.876, 9.41], [3.644, 5.569, 10.524], [4.979, 0.571, 7.29], [3.121, 4.092, 7.707], [7.618, 6.522, 12.025], [1.204, 7.299, 9.752], [1.233, 8.249, 12.339], [8.508, 2.124, 5.284], [10.091, 6.475, 11.562], [9.2, 8.319, 5.901], [1.543, 8.667, 8.978], [8.0, 7.351, 5.295], [5.441, 0.472, 10.032], [5.835, 0.018, 8.542], [8.662, 6.724, 10.818], [1.862, 1.843, 8.801], [3.276, 1.653, 5.655], [4.353, 8.022, 8.964], [8.223, 1.977, 9.89], [3.205, 4.926, 9.098], [8.025, 4.703, 14.298], [1.055, 8.408, 13.98], [8.193, 2.958, 12.289], [2.358, 5.935, 11.508], [7.012, 6.582, 7.572], [7.844, 3.124, 13.919], [3.934, 6.487, 6.194], [3.11, 9.042, 9.242], [9.583, 1.3, 7.521], [5.411, 6.386, 5.5], [4.66, 1.943, 6.474], [0.157, 7.94, 5.252], [6.974, 6.236, 5.971], [0.541, 9.717, 9.714], [3.038, 1.981, 9.939], [8.26, 1.549, 11.45], [1.915, 0.639, 7.71], [9.534, 1.0, 5.917], [1.792, 3.168, 7.839], [2.84, 7.321, 5.335], [8.152, 7.243, 8.532], [7.395, 0.229, 8.136], [2.162, 9.77, 5.449], [4.149, 7.168, 7.636], [7.429, 4.682, 5.653], [3.195, 5.057, 6.419], [1.643, 8.293, 5.832], [4.373, 1.229, 12.194], [4.436, 6.988, 10.203], [9.048, 9.944, 5.65], [7.467, 2.858, 7.566], [6.161, 3.246, 13.905], [4.666, 4.671, 11.342], [5.508, 0.155, 11.645], [4.41, 3.12, 7.563], [1.981, 0.748, 6.064], [2.901, 1.746, 11.582], [0.534, 1.756, 9.73], [5.669, 8.899, 8.65], [1.787, 0.529, 11.676], [7.337, 3.072, 5.958], [9.196, 7.953, 7.504], [1.437, 8.235, 7.429], [1.122, 6.973, 11.328], [5.473, 0.955, 18.456], [2.662, 0.856, 18.34], [2.257, 0.482, 23.32], [0.505, 6.88, 23.744], [1.987, 8.817, 17.893], [2.26, 9.728, 21.736], [4.186, 9.344, 15.811], [5.758, 9.736, 21.732], [9.256, 0.483, 23.318], [5.758, 7.209, 21.933], [9.232, 9.786, 19.627], [5.757, 0.486, 23.317], [7.521, 5.727, 19.72], [0.347, 0.573, 19.626], [5.757, 1.959, 21.927], [5.929, 9.903, 19.653], [7.508, 8.322, 22.216], [7.508, 4.44, 23.689], [5.757, 5.735, 23.321], [0.509, 3.068, 22.218], [4.008, 4.439, 23.693], [3.993, 8.98, 19.936], [6.075, 10.185, 16.349], [0.699, 2.104, 18.3], [5.939, 8.796, 17.957], [0.516, 5.815, 19.998], [9.48, 5.896, 18.017], [2.374, 7.681, 14.548], [0.507, 4.438, 23.689], [9.258, 7.204, 21.923], [7.676, 0.589, 19.805], [7.51, 6.882, 23.743], [7.516, 8.571, 20.084], [7.508, 3.072, 22.215], [2.257, 7.201, 21.93], [2.206, 3.403, 17.983], [4.006, 8.32, 22.22], [9.271, 4.603, 19.588], [7.508, 9.69, 23.691], [0.506, 9.688, 23.687], [7.477, 3.262, 20.085], [2.257, 1.951, 21.928], [2.888, 1.559, 15.886], [4.014, 5.949, 19.883], [4.005, 6.881, 23.748], [7.421, 2.04, 18.389], [9.258, 1.954, 21.928], [9.289, 2.961, 18.16], [0.571, 3.29, 20.058], [4.097, 2.439, 17.434], [4.007, 3.072, 22.218], [2.203, 10.292, 16.288], [1.121, 9.955, 14.599], [2.335, 4.728, 19.584], [2.257, 5.732, 23.322], [5.757, 4.487, 21.734], [4.007, 1.631, 23.744], [4.009, 9.689, 23.693], [2.109, 9.919, 19.613], [7.506, 1.633, 23.742], [9.255, 9.732, 21.733], [0.53, 8.544, 20.094], [5.706, 4.749, 19.558], [9.258, 4.481, 21.732], [0.507, 1.629, 23.747], [9.398, 8.569, 18.057], [0.462, 7.144, 18.487], [0.377, 0.693, 16.834], [9.257, 5.734, 23.315], [5.59, 5.996, 17.845], [0.508, 8.317, 22.215], [2.26, 4.48, 21.737], [4.072, 3.365, 19.873], [7.287, 9.312, 15.018], [5.375, 1.457, 15.924], [3.968, 7.388, 18.195], [8.55, 1.942, 14.708], [6.064, 3.471, 17.84], [4.204, 3.894, 16.01], [7.889, 0.487, 17.123], [4.355, 8.119, 13.977], [8.065, 7.165, 14.295], [5.565, 6.332, 14.119], [6.241, 5.02, 12.566], [7.609, 7.172, 18.126], [9.272, 0.04, 15.414], [6.109, 4.942, 15.939], [4.064, 2.528, 14.273], [7.482, 6.572, 16.167], [2.155, 6.162, 18.046], [5.131, 9.274, 12.362], [2.6, 2.871, 12.655]]}, "structure_after_r2SCAN": {"cell_angstrom": [10.5, 10.5, 29.0], "elements": "O O O O Si O O Si O Si O Si O O O O O Si Si O O Si Si Si O Si O O O Si O O O Si Si O O O Si O Si O O Si O Si O O Si O O O O O Si O O O O O O Si O Si Si O O O Si O O Si O O Hf O O O O O Hf O Hf Hf O O O Hf Hf O Hf Hf O O Hf Hf O O O O O O O O O Hf O O Hf Hf O O O O O O O Hf O O O Hf Hf Hf O Hf Hf O O O Hf O O O Hf O O O Hf O Hf O Hf O O O O Ho O O O O Lu Ho O Lu Lu Ho Lu Ho O O O O", "tags": "11101010110011101010101001111111010100000111000000000001100111001111000111221212221211212222211111112212122121221211212111211122221221122111212211111111111111111111", "positions_angstrom": [[10.272, 8.142, 14.294], [8.198, 8.086, 9.958], [9.643, 0.526, 11.604], [5.884, 2.443, 5.524], [0.501, 0.424, 10.714], [0.564, 1.267, 5.439], [7.062, 0.648, 11.972], [8.22, 1.629, 8.324], [8.72, 5.883, 9.356], [3.711, 5.501, 10.511], [4.979, 0.571, 7.29], [3.121, 4.092, 7.707], [7.713, 6.447, 11.95], [1.28, 7.213, 9.694], [1.486, 8.194, 12.21], [8.508, 2.124, 5.284], [10.166, 6.533, 11.561], [9.2, 8.319, 5.901], [1.577, 8.624, 8.974], [8.0, 7.351, 5.295], [5.454, 0.513, 10.011], [5.835, 0.018, 8.542], [8.752, 6.713, 10.765], [1.862, 1.843, 8.801], [3.276, 1.653, 5.655], [4.373, 7.999, 8.977], [8.259, 1.957, 9.877], [3.23, 4.908, 9.091], [8.273, 4.607, 14.198], [1.301, 8.416, 13.827], [8.37, 2.917, 12.182], [2.407, 5.808, 11.483], [7.012, 6.582, 7.572], [8.089, 3.039, 13.817], [3.934, 6.487, 6.194], [3.131, 9.018, 9.261], [9.583, 1.3, 7.521], [5.411, 6.386, 5.5], [4.66, 1.943, 6.474], [0.157, 7.94, 5.252], [6.974, 6.236, 5.971], [0.558, 9.647, 9.713], [3.044, 1.961, 9.933], [8.327, 1.482, 11.411], [1.915, 0.639, 7.71], [9.534, 1.0, 5.917], [1.792, 3.168, 7.839], [2.84, 7.321, 5.335], [8.152, 7.243, 8.532], [7.395, 0.229, 8.136], [2.162, 9.77, 5.449], [4.149, 7.168, 7.636], [7.429, 4.682, 5.653], [3.195, 5.057, 6.419], [1.643, 8.293, 5.832], [4.4, 1.116, 12.186], [4.463, 6.945, 10.204], [9.048, 9.944, 5.65], [7.467, 2.858, 7.566], [6.399, 3.135, 13.81], [4.766, 4.597, 11.284], [5.565, 0.112, 11.595], [4.41, 3.12, 7.563], [1.981, 0.748, 6.064], [2.944, 1.697, 11.575], [0.536, 1.715, 9.723], [5.681, 8.895, 8.679], [1.813, 0.501, 11.65], [7.337, 3.072, 5.958], [9.196, 7.953, 7.504], [1.437, 8.235, 7.429], [1.23, 6.898, 11.265], [5.956, 0.766, 18.249], [3.139, 0.616, 18.088], [2.776, 0.214, 23.037], [1.024, 6.613, 23.461], [2.463, 8.585, 17.628], [2.78, 9.461, 21.453], [4.568, 9.144, 15.598], [6.277, 9.468, 21.449], [9.775, 0.216, 23.035], [6.277, 6.942, 21.65], [9.755, 9.546, 19.36], [6.276, 0.218, 23.034], [8.038, 5.479, 19.474], [0.866, 0.321, 19.404], [6.276, 1.692, 21.644], [6.446, 9.681, 19.374], [8.027, 8.055, 21.933], [8.027, 4.173, 23.406], [6.276, 5.468, 23.038], [1.028, 2.801, 21.935], [4.528, 4.172, 23.41], [4.504, 8.725, 19.663], [6.467, 10.007, 16.073], [1.17, 1.851, 18.062], [6.417, 8.606, 17.676], [1.006, 5.57, 19.701], [9.964, 5.655, 17.722], [2.546, 7.65, 14.502], [1.026, 4.171, 23.406], [9.777, 6.936, 21.64], [8.212, 0.342, 19.478], [8.03, 6.615, 23.46], [8.027, 8.33, 19.804], [8.027, 2.805, 21.932], [2.776, 6.934, 21.647], [2.643, 3.169, 17.753], [4.525, 8.053, 21.937], [9.77, 4.356, 19.302], [8.027, 9.423, 23.408], [1.025, 9.42, 23.404], [7.973, 3.006, 19.81], [2.776, 1.684, 21.645], [3.228, 1.387, 15.695], [4.503, 5.705, 19.638], [4.524, 6.614, 23.465], [7.908, 1.826, 18.099], [9.778, 1.687, 21.646], [9.782, 2.72, 17.894], [1.057, 3.041, 19.803], [4.553, 2.222, 17.263], [4.526, 2.804, 21.935], [2.603, 10.086, 16.048], [1.477, 9.967, 14.336], [2.823, 4.5, 19.307], [2.776, 5.464, 23.038], [6.276, 4.22, 21.451], [4.526, 1.364, 23.461], [4.528, 9.422, 23.41], [2.608, 9.663, 19.347], [8.025, 1.365, 23.459], [9.774, 9.464, 21.45], [1.047, 8.274, 19.816], [6.219, 4.516, 19.299], [9.777, 4.214, 21.449], [1.026, 1.362, 23.464], [9.904, 8.342, 17.788], [0.961, 6.899, 18.188], [0.755, 0.427, 16.649], [9.776, 5.467, 23.032], [6.097, 5.82, 17.665], [1.027, 8.05, 21.932], [2.779, 4.213, 21.454], [4.582, 3.11, 19.542], [7.639, 9.23, 14.669], [5.695, 1.263, 15.705], [4.464, 7.17, 17.982], [8.844, 1.852, 14.544], [6.577, 3.278, 17.56], [4.577, 3.752, 15.913], [8.287, 0.278, 16.814], [4.55, 7.942, 13.807], [8.343, 7.174, 14.071], [5.756, 6.184, 13.997], [6.414, 4.875, 12.442], [8.111, 6.965, 17.901], [9.654, -0.065, 15.14], [6.478, 4.831, 15.74], [4.272, 2.491, 14.17], [7.826, 6.539, 15.911], [2.674, 5.939, 17.782], [5.258, 9.178, 12.221], [2.715, 2.841, 12.638]]}, "notes_on_the_results": {"known_limit": "Where our DFT code holds a lanthanide's 4f shell in the core, it uses pslibrary's PAW files with an added f projector. That projector was set by agreement with VASP, so a repeat in VASP isn't wholly independent. "}, "run_times": ["melt and quench of 2 cells with the learned potential PET-MAD, 64 runs (164 atoms): 3,390 to 8,119 s each on 4 vCPUs (AMD EPYC).", "r²SCAN relaxation in our DFT code, 128 runs (164 atoms): 139 to 1,400 s each on 16 vCPUs (AMD EPYC, Intel Xeon).", "HSE06 single point in our DFT code, 4 runs (164 atoms): 642 to 1,086 s each on 16 vCPUs (AMD EPYC, Intel Xeon)."]}